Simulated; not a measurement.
{"material": "amorphous SiO₂/largely crystalline HfO₂ with an oxide layer of 75% U and 25% Te", "family": "dipole layers between amorphous silica and largely crystalline hafnia", "design": {"dopant": "Te", "codopant": "U", "share": 75}, "added_cations_1e14_per_cm2": {"Te": 1.81, "U": 5.44}, "method": "Learned potentials made this structure. NEP89 quenched the two films, and PET-MAD relaxed them, and then, with every mass set to 25 u, melted the middle of the stack at 5000 K, held it at 3200 K for 4.5 ps, cooled it to 1400 K in 9 ps and then to 100 K, and relaxed it. r²SCAN at 500 eV (PAW, Γ point, dipole correction) then relaxed it for up to 12 steps, towards 0.12 eV/Å. Atoms tagged 0 stayed where the potentials put them, and those tagged 2 moved as one body. The undoped stacks' and crystalline oxides' values were calculated beforehand in the DFT code, with the same PAW files. A threshold shift is the vacuum step of a blank, which is the same stack with a layer of HfO₂, less this stack's.", "check_against_measurements": "This method missed its check: for six elements, differences between mean shifts were 0.32 V off, where 0.25 was allowed and predicting no change gives 0.44. That supports a large change's direction, and not its size. The other quantities are unchecked. No measured shift was compared for Te. No measured shift was compared for U.", "limits": "There is no silicon channel, gate metal or fixed charge, and the layer was put at the interface by hand. The potentials have no explicit long-range electrostatics. PET-MAD's energies favour large dipoles more than r²SCAN's do, so it probably exaggerates differences between layers. The slab's free faces can set its gap. The melt's height is fixed by an assumed volume for each oxide, which the added thickness mostly repeats.", "note": "This is one small glass. Its step scatters from glass to glass by 0.6 to 1.2 V, depending on the layer, so only the mean of many is a prediction. A state's shares are as the DFT code divides it among the atoms, and another division would give other shares.", "zero_of_the_shifts": "The blank only adds HfO₂ to HfO₂, which should shift nothing, yet its vacuum step lies 0.26 ± 0.05 V from that of the stack with no layer, for an unknown cause. So the zero of these shifts is unsure by about that much, and those from the blank were mostly more negative than the measured ones.", "threshold_shift_of_all_cells_V": {"mean": -0.305, "standard_error": 0.071, "cells": 121, "mean_from_the_stack_with_no_layer": -0.029}, "r2SCAN": {"vacuum_step_hafnia_less_silica_eV": -1.723, "slab_gap_eV": 1.953, "highest_filled_state_shares": {"Si": 0.02, "O": 0.79, "Hf": 0.0, "U": 0.19, "Te": 0.0}, "lowest_empty_state_shares": {"Si": 0.0, "O": 0.08, "Hf": 0.0, "U": 0.91, "Te": 0.0}, "threshold_shift_V": 0.482, "largest_force_left_eV_per_angstrom": 0.115, "dopants": {"Te": {"effective_coordination_number": 3.38, "oxygen_bond_angstrom": 1.934, "share_of_its_oxygens_on_Si": 0.29, "share_of_its_oxygens_on_Hf": 0.43}, "U": {"effective_coordination_number": 4.08, "oxygen_bond_angstrom": 1.989, "share_of_its_oxygens_on_Si": 0.23, "share_of_its_oxygens_on_Hf": 0.38}}, "Si_O_Si_bridges": 43, "oxygens_on_one_Si": 10, "O_O_bonds": 0}, "structure_from_the_learned_potentials": {"cell_angstrom": [10.5, 10.5, 30.0], "elements": "Si Si O O O O Si Si O Si Si Si O O Si O O O O O Si Si Si O Si Si O O Si Si O Si O O O O O Si Si O O O O O O O O O O O Si O Si O O O Si O O O Si O O O O O O O O Si Si O O O O O Hf Hf Hf O O O Hf O O O O O Hf O Hf O Hf O O O O Hf O O Hf O Hf Hf Hf O O Hf Hf O Hf O O O O O Hf O O O O O Hf Hf Hf O Hf O Hf O O O O O O Hf O O O O O Hf O Hf O U U O O O Te O O O U O U O O O O O O U O O O O Te O O O U O", "tags": "111011101000100000101010100111110001000011100110010010100101111001100101112111111212122221212121122212221112112222121112212121122211112222221121111111111111111111111111111111", "positions_angstrom": [[3.33, 10.043, 16.955], [8.23, 0.938, 9.005], [2.088, 5.824, 9.432], [2.651, 1.291, 7.018], [0.275, 6.14, 15.585], [5.475, 8.621, 12.132], [3.822, 8.757, 12.254], [8.625, 1.405, 5.909], [9.704, 6.356, 17.776], [2.862, 2.906, 6.949], [1.826, 6.92, 8.302], [10.411, 3.842, 5.859], [6.386, 0.855, 19.384], [6.499, 3.457, 7.182], [7.624, 4.631, 7.226], [4.256, 3.054, 6.028], [7.015, 5.874, 6.402], [8.949, 10.359, 5.486], [3.275, 7.31, 12.707], [7.37, 8.236, 5.361], [0.165, 0.33, 10.82], [3.783, 0.12, 7.056], [2.366, 4.247, 9.66], [3.461, 9.398, 6.025], [6.928, 8.043, 11.629], [7.291, 8.768, 8.567], [8.755, 1.414, 7.552], [7.979, 8.995, 12.47], [0.046, 3.378, 11.133], [7.806, 3.9, 10.063], [3.11, 4.085, 11.101], [3.933, 6.19, 13.649], [2.096, 7.242, 5.156], [6.136, 8.044, 7.677], [7.091, 1.838, 5.423], [7.0, 6.197, 17.254], [9.135, 4.276, 6.772], [0.604, 6.722, 5.643], [6.324, 7.329, 6.213], [3.176, 3.6, 8.407], [9.24, 9.88, 14.748], [0.359, 9.825, 12.071], [7.727, 2.306, 9.718], [7.843, 4.937, 8.79], [9.776, 2.42, 5.277], [7.267, 8.106, 10.048], [1.547, 8.388, 8.928], [1.421, 3.504, 6.442], [3.222, 7.095, 7.478], [9.149, 4.141, 10.938], [3.409, 7.758, 6.0], [8.639, 8.682, 7.608], [6.581, 5.097, 12.401], [4.869, 7.239, 5.492], [3.326, 8.971, 10.757], [10.0, 7.893, 5.378], [8.78, 8.806, 5.959], [3.498, 0.337, 18.436], [7.026, 10.352, 8.815], [6.553, 4.279, 10.997], [2.463, 3.929, 12.602], [4.448, 6.789, 15.029], [0.913, 3.54, 9.762], [5.224, 0.85, 6.832], [3.758, 9.966, 8.517], [10.39, 1.812, 11.399], [5.074, 5.394, 12.834], [0.204, 5.249, 5.022], [0.657, 6.54, 7.26], [2.528, 9.553, 9.517], [5.748, 2.313, 6.31], [9.373, 0.128, 9.833], [3.074, 2.599, 13.306], [6.249, 2.568, 21.312], [7.962, 2.556, 24.972], [6.371, 9.562, 21.314], [8.066, 5.835, 18.936], [5.201, 4.326, 20.811], [5.072, 7.972, 20.772], [2.625, 0.528, 15.891], [10.427, 2.032, 16.92], [2.712, 6.061, 24.966], [9.981, 7.756, 20.841], [10.404, 2.559, 24.915], [1.257, 0.677, 19.444], [7.964, 6.055, 24.967], [2.705, 9.56, 24.97], [10.357, 7.812, 22.958], [9.108, 7.808, 24.545], [8.974, 2.526, 20.975], [6.522, 9.556, 23.445], [0.971, 4.305, 19.129], [9.109, 0.805, 24.547], [9.05, 9.627, 20.992], [7.635, 4.303, 23.155], [5.214, 1.829, 14.919], [3.822, 9.777, 20.895], [3.856, 0.807, 24.545], [5.108, 0.806, 22.96], [7.637, 0.804, 23.159], [2.239, 9.351, 19.676], [5.108, 7.805, 22.958], [3.856, 7.809, 24.542], [3.858, 4.308, 24.547], [10.275, 0.852, 20.848], [5.942, 8.413, 19.03], [1.038, 6.01, 21.245], [1.272, 6.061, 23.439], [7.597, 9.629, 19.485], [5.969, 6.155, 21.239], [6.522, 6.055, 23.444], [7.636, 7.807, 23.157], [5.108, 4.306, 22.962], [10.359, 0.807, 22.959], [1.028, 9.471, 21.325], [10.405, 6.06, 24.912], [2.148, 5.985, 19.458], [7.736, 9.906, 17.327], [1.784, 6.029, 17.477], [2.386, 7.811, 23.151], [2.387, 0.81, 23.154], [2.388, 8.843, 17.551], [6.521, 2.553, 23.445], [7.62, 2.55, 19.434], [1.269, 9.561, 23.44], [8.981, 0.818, 19.135], [5.109, 0.788, 20.883], [10.4, 9.561, 24.914], [1.272, 2.559, 23.442], [2.711, 2.56, 24.971], [6.567, 4.319, 19.359], [10.392, 9.591, 17.073], [9.024, 5.861, 20.838], [5.549, 4.236, 15.75], [5.147, 9.556, 24.912], [9.109, 4.304, 24.542], [5.153, 2.556, 24.919], [5.154, 6.06, 24.918], [7.957, 9.556, 24.978], [2.387, 4.309, 23.155], [8.984, 4.218, 16.016], [10.257, 4.171, 20.764], [10.358, 4.305, 22.957], [0.67, 7.718, 16.941], [9.054, 4.038, 18.891], [5.584, 7.505, 16.714], [9.132, 0.684, 16.917], [0.858, 4.007, 12.386], [3.18, 9.866, 13.225], [0.786, 7.848, 19.25], [7.468, 9.723, 14.169], [4.022, 2.621, 17.408], [4.331, 6.704, 17.787], [1.318, 8.421, 14.958], [7.065, 3.218, 15.41], [3.25, 7.546, 20.154], [0.152, 4.676, 16.867], [4.713, 9.44, 16.443], [8.446, 7.8, 19.438], [0.987, 2.55, 21.352], [7.3, 4.214, 13.538], [3.604, 4.777, 19.875], [3.837, 2.251, 20.293], [1.144, 10.09, 14.108], [7.254, 6.548, 12.121], [1.945, 3.485, 15.899], [2.794, 5.034, 13.766], [1.534, 0.273, 9.913], [2.663, 2.17, 18.79], [8.212, 1.819, 14.931], [0.808, 1.322, 13.94], [6.974, 8.179, 15.173], [3.564, 2.659, 15.357], [7.549, 2.273, 17.362]]}, "structure_after_r2SCAN": {"cell_angstrom": [10.5, 10.5, 30.0], "elements": "Si Si O O O O Si Si O Si Si Si O O Si O O O O O Si Si Si O Si Si O O Si Si O Si O O O O O Si Si O O O O O O O O O O O Si O Si O O O Si O O O Si O O O O O O O O Si Si O O O O O Hf Hf Hf O O O Hf O O O O O Hf O Hf O Hf O O O O Hf O O Hf O Hf Hf Hf O O Hf Hf O Hf O O O O O Hf O O O O O Hf Hf Hf O Hf O Hf O O O O O O Hf O O O O O Hf O Hf O U U O O O Te O O O U O U O O O O O O U O O O O Te O O O U O", "tags": "111011101000100000101010100111110001000011100110010010100101111001100101112111111212122221212121122212221112112222121112212121122211112222221121111111111111111111111111111111", "positions_angstrom": [[3.506, 10.018, 16.85], [8.251, 0.921, 9.003], [2.042, 5.805, 9.421], [2.651, 1.291, 7.018], [0.456, 6.011, 15.527], [5.576, 8.652, 12.096], [3.922, 8.71, 12.204], [8.625, 1.405, 5.909], [9.888, 6.333, 17.708], [2.862, 2.906, 6.949], [1.826, 6.92, 8.302], [10.411, 3.842, 5.859], [6.583, 0.837, 19.334], [6.499, 3.457, 7.182], [7.624, 4.631, 7.226], [4.256, 3.054, 6.028], [7.015, 5.874, 6.402], [8.949, 10.359, 5.486], [3.448, 7.23, 12.626], [7.37, 8.236, 5.361], [0.187, 0.309, 10.815], [3.783, 0.12, 7.056], [2.374, 4.244, 9.658], [3.461, 9.398, 6.025], [7.004, 8.022, 11.602], [7.291, 8.768, 8.567], [8.755, 1.414, 7.552], [8.094, 8.944, 12.426], [0.079, 3.331, 11.148], [7.856, 3.887, 10.051], [3.15, 4.146, 11.089], [4.026, 6.137, 13.645], [2.096, 7.242, 5.156], [6.136, 8.044, 7.677], [7.091, 1.838, 5.423], [7.191, 6.2, 17.198], [9.135, 4.276, 6.772], [0.604, 6.722, 5.643], [6.324, 7.329, 6.213], [3.176, 3.6, 8.407], [9.359, 9.846, 14.679], [0.431, 9.808, 12.068], [7.77, 2.295, 9.716], [7.843, 4.937, 8.79], [9.776, 2.42, 5.277], [7.326, 8.075, 10.026], [1.553, 8.383, 8.944], [1.421, 3.504, 6.442], [3.222, 7.095, 7.478], [9.207, 4.134, 10.917], [3.409, 7.758, 6.0], [8.639, 8.682, 7.608], [6.661, 5.053, 12.407], [4.869, 7.239, 5.492], [3.378, 8.938, 10.731], [10.0, 7.893, 5.378], [8.78, 8.806, 5.959], [3.658, 0.306, 18.333], [7.026, 10.352, 8.815], [6.612, 4.233, 11.016], [2.522, 3.931, 12.582], [4.54, 6.79, 15.004], [0.968, 3.459, 9.793], [5.224, 0.85, 6.832], [3.758, 9.966, 8.517], [10.365, 1.774, 11.419], [5.163, 5.245, 12.927], [0.204, 5.249, 5.022], [0.657, 6.54, 7.26], [2.546, 9.541, 9.521], [5.748, 2.313, 6.31], [9.397, 0.1, 9.824], [3.196, 2.606, 13.249], [6.433, 2.569, 21.238], [8.155, 2.557, 24.908], [6.559, 9.556, 21.246], [8.246, 5.843, 18.886], [5.402, 4.337, 20.748], [5.256, 7.966, 20.706], [2.794, 0.515, 15.799], [10.576, 1.955, 16.837], [2.905, 6.061, 24.902], [10.194, 7.75, 20.776], [10.597, 2.56, 24.851], [1.459, 0.673, 19.386], [8.157, 6.055, 24.903], [2.898, 9.56, 24.906], [10.551, 7.812, 22.894], [9.302, 7.809, 24.481], [9.163, 2.516, 20.898], [6.715, 9.556, 23.381], [1.147, 4.316, 19.057], [9.302, 0.806, 24.483], [9.242, 9.626, 20.946], [7.828, 4.303, 23.092], [5.392, 1.848, 14.812], [4.018, 9.773, 20.796], [4.049, 0.808, 24.481], [5.301, 0.807, 22.896], [7.83, 0.804, 23.095], [2.43, 9.334, 19.591], [5.302, 7.806, 22.894], [4.049, 7.81, 24.478], [4.051, 4.309, 24.483], [10.463, 0.844, 20.78], [6.149, 8.36, 18.974], [1.242, 6.012, 21.182], [1.465, 6.062, 23.375], [7.788, 9.608, 19.449], [6.171, 6.154, 21.174], [6.715, 6.056, 23.38], [7.829, 7.808, 23.093], [5.301, 4.307, 22.898], [10.552, 0.808, 22.895], [1.226, 9.451, 21.248], [10.598, 6.061, 24.848], [2.351, 5.98, 19.396], [7.889, 9.859, 17.271], [1.982, 6.034, 17.415], [2.579, 7.812, 23.087], [2.58, 0.811, 23.09], [2.571, 8.816, 17.445], [6.714, 2.554, 23.381], [7.798, 2.541, 19.363], [1.462, 9.561, 23.376], [9.172, 0.794, 19.057], [5.299, 0.787, 20.825], [10.593, 9.561, 24.85], [1.466, 2.56, 23.378], [2.904, 2.56, 24.907], [6.763, 4.318, 19.299], [10.572, 9.543, 16.969], [9.225, 5.849, 20.771], [5.679, 4.207, 15.712], [5.34, 9.556, 24.849], [9.302, 4.305, 24.478], [5.346, 2.556, 24.855], [5.348, 6.06, 24.854], [8.15, 9.557, 24.914], [2.58, 4.31, 23.092], [9.135, 4.177, 15.993], [10.446, 4.16, 20.708], [10.552, 4.306, 22.893], [0.868, 7.678, 16.834], [9.237, 4.027, 18.809], [5.776, 7.49, 16.624], [9.274, 0.63, 16.84], [0.913, 3.937, 12.399], [3.268, 9.79, 13.201], [0.982, 7.833, 19.171], [7.596, 9.68, 14.102], [4.216, 2.548, 17.299], [4.549, 6.674, 17.698], [1.453, 8.358, 14.88], [7.208, 3.19, 15.359], [3.453, 7.541, 20.055], [0.303, 4.612, 16.855], [4.912, 9.436, 16.366], [8.664, 7.796, 19.382], [1.178, 2.55, 21.282], [7.477, 4.222, 13.53], [3.802, 4.768, 19.817], [4.018, 2.212, 20.172], [1.262, 10.057, 14.069], [7.263, 6.527, 12.116], [2.108, 3.431, 15.883], [2.844, 5.02, 13.766], [1.564, 0.272, 9.925], [2.852, 2.122, 18.68], [8.341, 1.785, 14.857], [0.942, 1.29, 13.902], [7.162, 8.106, 15.052], [3.729, 2.668, 15.274], [7.684, 2.255, 17.291]]}, "run_times": ["melt and quench of 2 cells with the learned potential PET-MAD, 64 runs (174 atoms): 2,227 to 6,177 s each on 4 vCPUs (AMD EPYC, Intel Xeon).", "r²SCAN relaxation, 127 runs (174 atoms): 573 to 6,241 s each on 16 vCPUs (AMD EPYC, Intel Xeon).", "HSE06 single point, 4 runs (174 atoms): 844 to 1,177 s each on 16 vCPUs (AMD EPYC)."]}